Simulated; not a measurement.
{"formula": "Ca3Al3NbSi2O14", "space_group": "P321", "property": "barrier to an ion's migration", "of": {"ion": "Ca", "charge": 2, "mechanism": "vacancy", "path": "the easiest"}, "method": {"name": "HSE06 in a supercell, on paths from nudged elastic bands in the learned potential PET-MAD", "program": "The DFT code, with UPET 0.3.1 and ASE 3.30 for the paths", "known_error": "In our tests on 21 barriers of charged defects in insulators, nearly all of them vacancies, HSE06 missed the measured one by 0.16 eV on average and was too low in 17, where r²SCAN missed by 0.13 eV."}, "notes": ["The barrier is the least energy, above the lowest form of one isolated vacancy, at which the hops that were found join into an endless path. The energy to make the vacancy, its binding to other defects, and zero-point motion are left out.", "The supercell has 69 atoms and repeats every 9.4 Å, with the crystal's lattice held. The vacancy is made by removing Ca²⁺, against a uniform background charge, so no polaron goes with it. The lattice is r²SCAN's, and HSE06's own could give another barrier. The potential has no notion of charge, so its own energies may be those of another charge.", "The potential's own figures and the size corrections come from structures that the learned potential PET-MAD relaxed and DFT didn't. The potential was trained on r²SCAN, and has no notion of charge.", "Each energy has its own size correction, for the strain between the defect and its periodic copies, which the potential finds in a cell of 276 atoms. By a sum over point charges, the charge's interaction with its copies makes the barrier too high by about 1.1 eV divided by the static permittivity, which wasn't calculated.", "HSE06 samples the supercell's whole zone with one special k-point.", "The search follows a limited number of forms and hops, and can miss a lower path.", "Fixed settings of the search for hops, unless a run says otherwise: BFGS relaxes the defect's forms to 0.015 eV/Å or for 150 steps, whichever comes first. Each hop is first relaxed halfway along, in up to 5 of the roomiest ways past the atoms in between. Only hops that may bear on a barrier, and a few more, get a band, by one of those ways. Another way gets one only if its middle lies below that band's top, so a lower way can be missed. A band starts with 5 to 9 images between its ends, and has springs of 1 eV/Å² and the improved tangent. FIRE moves it to 0.3 eV/Å or for 25 steps, and then, with its top image climbing and looser limits for the others, to 0.04 eV/Å or for 80 steps. A band that passes a resting place is split there. A top image that hasn't settled is then moved on its own, by BFGS. A hop is given up if its ends relax to other places, if over 0.12 eV/Å is left on its top image, or if an atom jumps over 2.2 Å between images. In a larger cell BFGS relaxes each form and saddle to 0.01 eV/Å or for 110 steps, with a saddle kept from moving along its unstable mode, or along its band if none is found. It counts as lost there if its fastest atom's distance to one of its 4 nearest neighbours changes by over 0.3 Å. Any band still running 120 minutes into the search is stopped, and so is any relaxation at 180 minutes.", "Fixed settings of the denser bands in PET-MAD: up to 12 hops that still have no saddle, and may decide the easiest path or the barrier that was asked for, get such bands from two starts, and keep the lower. Those have 7 to 35 images between their ends, whatever number the run has set, and springs of 5 eV/Å². FIRE moves them whole for up to 250 steps, and only then do their top images climb, by BFGS. They are given up 220 minutes into the search, and in this potential the search's other two limits on time are 180 minutes longer than usual.", "Fixed settings of DFT's correction of a hop: it takes up to 10 quasi-Newton steps, which start from the potential's force constants and move no atom over 0.2 Å. They end once the next is predicted to change the energy by under 0.02 eV, or 0.06 after the last that is allowed, and that change is added. A saddle whose first forces reach 0.15 eV/Å (rms) is also tested by a step off it, if any step is left. HSE06 takes its own such steps after the semilocal functional's, from that one's geometry and force constants wherever it has settled the cell.", "The remaining notes are on the crystal's structure and ground state.", "In a wide-gap oxide of Ti, V, Nb, Ta, Mo or W, the gap in r²SCAN is typically 0 to 15% below the measured edge of absorption, by our tests."], "values": {"barrier_eV": 1.74, "path_crosses_the_crystal": "in the ab plane", "hops_calculated_in_DFT": [{"between": "two Ca sites", "length_Å": 4.14, "direction": "in the ab plane", "saddle_above_the_lowest_form_eV": 1.74}], "neighbours_of_the_moving_ion": {"at_the_limiting_saddle": "3 O at 2.16 to 2.19 Å, 3 more O at 2.72 to 2.85 Å and 2 Si at 2.94 to 3.22 Å", "nearest_other_atom_there": "O at 2.97 Å", "nearest_O_there_had_they_not_moved": "1.60 to 2.06 Å", "nearest_O_when_it_is_on_its_lattice_site": "6 at 2.36 to 2.62 Å"}, "size_correction_in_the_barrier_eV": 0.04, "by_the_learned_potential_alone": {"barrier_eV": 1.72, "energies_along_the_limiting_hop_without_size_correction_eV": [0.0, 0.32, 0.95, 1.35, 1.68, 1.28, 0.69, 0.21, 0.0], "limiting_hop_bows_by_Å": 0.4}}, "structure": {"cell": {"a": 8.011, "c": 4.911}, "sites": [["Ca", "3e", 0.4232, 0, 0], ["Al", "3f", 0.7435, 0, 0.5], ["Nb", "1a", 0, 0, 0], ["Si", "2d", "1/3", "2/3", 0.4558], ["O", "2d", "1/3", "2/3", 0.7812], ["O", "6g", 0.0905, 0.2269, 0.7579], ["O", "6g", 0.155, 0.6835, 0.3197]], "relaxed_in": "r²SCAN", "starting_structure": "a calculated one from the Materials Cloud three-dimensional crystals database, as copied in the data set Massive Atomic Diversity"}, "ground_state": {"method": "r²SCAN", "program": "dft", "energy_above_hull_meV_per_atom": 17, "magnetic_order": "none"}, "notes_on_the_results": {"notes": ["For comparison, r²SCAN by the DFT code puts the limiting saddle 1.80 eV above the same form of the vacancy, with the same correction for the cell's size, where HSE06 has 1.74.", "On the vacancy as r²SCAN had relaxed it, HSE06 found forces of 0.20 eV/Å (rms), and took 2 steps, which moved atoms by up to 0.03 Å. On the saddle as r²SCAN had relaxed it, HSE06 found forces of 0.19 eV/Å (rms), and took 1 step, which moved atoms by up to 0.05 Å.", "Of 3 candidate hops, the potential has a finished band for 2. With no correction for the cell's size, it has the limiting hop's top at 1.68 eV. The lowest hop that this calculation left to the potential is one of 4.91 Å along c, with its top at 2.72 eV. Those with no finished band include one of 5.87 Å along ⟨1 −1 0⟩, whose roughly relaxed middle lies at 4.94 eV.", "HSE06's barrier was sought only for the easiest path. In the semilocal functional, the easiest path takes 1.79 eV, and joining hops into one network in all three directions takes 2.50 eV, by a calculation that rests partly on structures which only the potential relaxed.", "In the supercell the potential has 1.68 eV for the saddle that limits its own easiest path, and on the same structures, with no atom moved, a second potential, PET-OMat, has 1.58 eV."]}, "run_times": {"this_property": ["HSE06 single point, 7 runs: from 20 s (23 atoms, 16 k-points) to 30 s (68 atoms, 1 k-point, charged cell) on 16 vCPUs (AMD EPYC), summing to 3.1 min.", "r²SCAN single point, 12 runs: from 9 s (23 atoms, 16 k-points) to 20 s (68 atoms, 1 k-point, charged cell) on 4 vCPUs (AMD EPYC), summing to 2.9 min.", "The learned potential PET-MAD, relaxations and nudged elastic bands for a vacancy's hops, then single points of the smaller cell in PET-OMat (68 atoms, at least 2 paths, minima and saddles relaxed again with 275 atoms): 5.9 min on 16 vCPUs (AMD EPYC).", "The learned potential PET-MAD, finite-difference Hessian to precondition DFT's steps, 2 runs (68 atoms): 87 to 90 s each on 4 vCPUs (AMD EPYC).", "Together these used 2.8 vCPU-hours."]}}